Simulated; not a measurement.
{"material": "amorphous Si₀.₈La₀.₂O₁.₁₆N₀.₅ on Si", "family": "amorphous insulators on silicon, germanium and other cubic channels", "design": {"channel": "Si", "host": "Si", "guest": "La", "share": 0.2, "nitrogen": 0.3}, "what": "one cell of amorphous Si₀.₈La₀.₂O₁.₁₆N₀.₅", "formula": "La9N21O50Si34", "method": "Quenched from the melt with the learned potential PET-MAD, which also gave the vibrations, and relaxed with its cell in r²SCAN (our DFT code). The gap with vibrations is from one snapshot, so its difference from the gap at rest is noisy. A gap is at Γ. It passes over one filled level for every 20 anions, and up to as many empty ones that are spread over fewer than ten atoms. The optical permittivity is from r²SCAN in VASP.", "check_against_measurements": {"summary": "This method failed its check, against internal photoemission from one group on 12 channels and photoemission from seven groups on silicon. Between channels, a change in the insulator's conduction edge over the channel's valence edge was 0.68 eV off (root mean square), where 0.5 was allowed and predicting no change gives 0.70. A change of insulator was 0.69 eV off for electrons, against 0.64, and 0.87 for holes, against 0.92. Without silica, both were about twice as far off as predicting no change. Against internal photoemission, the conduction edges of insulators other than silica lay 0.5 eV too low on silicon, on average, and 0.5 eV too high on germanium. Barriers for holes were 0.7 eV too high on average, and Al₂O₃'s and HfO₂'s on silicon 0.9 to 2.3 eV too high. Nine of the alloy channels weren't compared, SiGe among them. The channel's gap, which the barrier for electrons subtracts, is unchecked, as are the density, the permittivity and the bonds.", "properties": {}}, "caveats": ["By our own rule, a cell is partly crystallised if its cations' strongest Bragg peak is over half a perfect crystal's. Glassy ones have 0.15 to 0.4 of it, and some lie between.", "The hybrid's gaps of these glasses can miss those of real films by about 2 eV either way. Silica's is 9.9 eV against a measured 8.9 (Afanas'ev and Stesmans, 2000)."], "quench_ps": 13.8, "partly_crystallised": false, "density_g_cm3": 3.405, "optical_permittivity_zz": 3.028, "gap_ev": {"r2scan": 3.447, "hse06": 5.419, "dielectric_dependent_pbe0": 6.992, "dielectric_dependent_pbe0_with_vibrations": 6.381}, "cations": {"La": {"anions_around": 6.778, "median_bond_angstrom": 2.558}, "Si": {"anions_around": 4.0, "median_bond_angstrom": 1.663}}, "largest_force_left_ev_angstrom": 0.054, "structure_from_learned_potential": {"lattice_angstrom": [[11.769, 0.0, 0.0], [0.0, 11.769, 0.0], [0.0, 0.0, 11.769]], "sites_fractional": [["O", 0.6833, 0.0041, 0.2628], ["O", 0.8596, 0.4744, 0.3332], ["O", 0.4498, 0.1734, 0.8419], ["Si", 0.1936, 0.3321, 0.8799], ["N", 0.3439, 0.9968, 0.9574], ["Si", 0.193, 0.1508, 0.0657], ["Si", 0.1151, 0.3506, 0.4795], ["O", 0.5913, 0.7881, 0.5517], ["Si", 0.7881, 0.9599, 0.1791], ["Si", 0.4003, 0.133, 0.2014], ["O", 0.9709, 0.2933, 0.7657], ["O", 0.8874, 0.0382, 0.442], ["N", 0.049, 0.5566, 0.7781], ["N", 0.0922, 0.807, 0.2895], ["O", 0.0606, 0.2414, 0.5485], ["Si", 0.9223, 0.6782, 0.0557], ["Si", 0.387, 0.0706, 0.4474], ["Si", 0.5638, 0.736, 0.8816], ["O", 0.3546, 0.6145, 0.0945], ["Si", 0.4597, 0.9428, 0.028], ["O", 0.4373, 0.4354, 0.2547], ["La", 0.2802, 0.435, 0.1365], ["Si", 0.7368, 0.2894, 0.6505], ["Si", 0.8603, 0.3165, 0.8511], ["O", 0.4782, 0.9546, 0.6424], ["N", 0.1985, 0.1751, 0.8963], ["O", 0.5747, 0.6056, 0.938], ["O", 0.6025, 0.5685, 0.62], ["Si", 0.5266, 0.6858, 0.618], ["O", 0.1969, 0.3843, 0.7504], ["N", 0.874, 0.2553, 0.9843], ["O", 0.3049, 0.3834, 0.9409], ["La", 0.368, 0.484, 0.4417], ["O", 0.9547, 0.391, 0.1557], ["N", 0.2861, 0.9905, 0.5124], ["O", 0.8775, 0.4524, 0.8882], ["Si", 0.3363, 0.7102, 0.9956], ["N", 0.7347, 0.2957, 0.7934], ["La", 0.6191, 0.0879, 0.7718], ["N", 0.5377, 0.3847, 0.4797], ["O", 0.8789, 0.2476, 0.323], ["La", 0.5362, 0.6639, 0.1658], ["N", 0.7732, 0.0378, 0.9018], ["O", 0.7304, 0.8821, 0.0814], ["O", 0.503, 0.7027, 0.7565], ["Si", 0.0078, 0.5023, 0.8991], ["Si", 0.2787, 0.7095, 0.5837], ["La", 0.086, 0.9352, 0.4621], ["La", 0.7207, 0.1792, 0.3924], ["N", 0.4054, 0.6622, 0.5473], ["O", 0.9328, 0.6658, 0.195], ["O", 0.0576, 0.3747, 0.3566], ["Si", 0.6976, 0.9252, 0.9509], ["O", 0.281, 0.8232, 0.674], ["Si", 0.9782, 0.7985, 0.2057], ["Si", 0.5485, 0.948, 0.2797], ["O", 0.573, 0.9963, 0.9723], ["N", 0.6245, 0.2141, 0.6068], ["O", 0.6704, 0.5507, 0.4098], ["O", 0.8494, 0.2068, 0.6096], ["O", 0.991, 0.0835, 0.9362], ["O", 0.0892, 0.4584, 0.5643], ["O", 0.2276, 0.6023, 0.6663], ["O", 0.511, 0.216, 0.2227], ["Si", 0.2166, 0.9311, 0.9877], ["La", 0.1397, 0.7329, 0.8271], ["O", 0.34, 0.1109, 0.3245], ["O", 0.0246, 0.6059, 0.9903], ["O", 0.5337, 0.3973, 0.0689], ["N", 0.4636, 0.7931, 0.9934], ["O", 0.0421, 0.0973, 0.7125], ["Si", 0.9803, 0.2106, 0.6545], ["O", 0.2232, 0.5915, 0.3014], ["La", 0.439, 0.4779, 0.8227], ["O", 0.2976, 0.0419, 0.7382], ["Si", 0.7267, 0.4882, 0.2985], ["N", 0.5139, 0.99, 0.4184], ["O", 0.9359, 0.8849, 0.5892], ["Si", 0.5417, 0.352, 0.2013], ["O", 0.5577, 0.8139, 0.2712], ["O", 0.8813, 0.8883, 0.2515], ["O", 0.0805, 0.2188, 0.1071], ["Si", 0.335, 0.9524, 0.6397], ["N", 0.0788, 0.3848, 0.9571], ["Si", 0.9936, 0.3091, 0.0526], ["O", 0.4207, 0.1821, 0.5227], ["N", 0.4575, 0.9958, 0.1694], ["Si", 0.0866, 0.0773, 0.8422], ["N", 0.1807, 0.7405, 0.4854], ["Si", 0.501, 0.2831, 0.5764], ["O", 0.1611, 0.0168, 0.0812], ["O", 0.1393, 0.9501, 0.8664], ["O", 0.9735, 0.8108, 0.0624], ["O", 0.75, 0.4067, 0.5755], ["O", 0.7042, 0.5749, 0.193], ["Si", 0.8629, 0.1054, 0.9854], ["Si", 0.1362, 0.4965, 0.6867], ["Si", 0.1659, 0.703, 0.3509], ["Si", 0.9347, 0.3667, 0.2944], ["O", 0.4382, 0.3579, 0.6763], ["La", 0.7147, 0.4723, 0.021], ["N", 0.7025, 0.9824, 0.5733], ["N", 0.6677, 0.8257, 0.8581], ["Si", 0.3384, 0.1022, 0.8566], ["O", 0.8501, 0.0683, 0.1197], ["O", 0.8079, 0.6427, 0.9986], ["O", 0.2468, 0.3404, 0.4581], ["Si", 0.6394, 0.4756, 0.5221], ["Si", 0.8356, 0.961, 0.5406], ["O", 0.3107, 0.6369, 0.8801], ["N", 0.6735, 0.3624, 0.2554], ["Si", 0.576, 0.9251, 0.5404], ["N", 0.222, 0.794, 0.0074], ["N", 0.3083, 0.2055, 0.1201]]}, "structure_after_r2scan": {"lattice_angstrom": [[12.228, 0.036, 0.169], [0.036, 11.41, -0.103], [0.169, -0.103, 11.534]], "sites_fractional": [["O", 0.6799, 0.0113, 0.2397], ["O", 0.8298, 0.5015, 0.2978], ["O", 0.443, 0.1954, 0.8561], ["Si", 0.1901, 0.327, 0.889], ["N", 0.3565, 0.9951, 0.9637], ["Si", 0.1943, 0.1505, 0.0743], ["Si", 0.0951, 0.34, 0.4572], ["O", 0.5867, 0.7908, 0.5338], ["Si", 0.7939, 0.9541, 0.1788], ["Si", 0.3982, 0.1294, 0.2021], ["O", 0.9574, 0.2595, 0.7508], ["O", 0.814, 0.0647, 0.4063], ["N", 0.0614, 0.551, 0.7667], ["N", 0.0885, 0.8185, 0.3114], ["O", 0.0485, 0.2241, 0.5286], ["Si", 0.9431, 0.6753, 0.0656], ["Si", 0.3997, 0.0695, 0.4499], ["Si", 0.56, 0.7312, 0.8681], ["O", 0.3664, 0.6136, 0.1236], ["Si", 0.4697, 0.9336, 0.0286], ["O", 0.4245, 0.4274, 0.2609], ["La", 0.2578, 0.4315, 0.1687], ["Si", 0.7293, 0.2896, 0.6487], ["Si", 0.8617, 0.3071, 0.846], ["O", 0.4882, 0.9612, 0.6464], ["N", 0.204, 0.1693, 0.9082], ["O", 0.5722, 0.5891, 0.8972], ["O", 0.5968, 0.5698, 0.6156], ["Si", 0.5222, 0.6883, 0.6059], ["O", 0.2097, 0.3717, 0.7561], ["N", 0.88, 0.247, 0.9823], ["O", 0.2824, 0.3835, 0.9672], ["La", 0.3473, 0.4333, 0.4731], ["O", 0.9661, 0.4033, 0.1516], ["N", 0.3064, 0.9837, 0.5185], ["O", 0.8816, 0.4503, 0.8762], ["Si", 0.3555, 0.6984, 0.0125], ["N", 0.7365, 0.2983, 0.7942], ["La", 0.6253, 0.0858, 0.7863], ["N", 0.5385, 0.3759, 0.4718], ["O", 0.8544, 0.2687, 0.2982], ["La", 0.4847, 0.6552, 0.2807], ["N", 0.7797, 0.0281, 0.9015], ["O", 0.7475, 0.8699, 0.0777], ["O", 0.4956, 0.7249, 0.7409], ["Si", 0.0074, 0.4974, 0.8868], ["Si", 0.2906, 0.7057, 0.5814], ["La", 0.1208, 0.9604, 0.4729], ["La", 0.6885, 0.2066, 0.3524], ["N", 0.4097, 0.6574, 0.521], ["O", 0.9602, 0.6601, 0.206], ["O", 0.0059, 0.4057, 0.3812], ["Si", 0.7064, 0.9104, 0.9505], ["O", 0.3013, 0.8168, 0.6807], ["Si", 0.9833, 0.8028, 0.2203], ["Si", 0.5576, 0.9534, 0.274], ["O", 0.5836, 0.9878, 0.978], ["N", 0.615, 0.2158, 0.6211], ["O", 0.6499, 0.5571, 0.401], ["O", 0.8311, 0.1935, 0.6], ["O", 0.9974, 0.0667, 0.9255], ["O", 0.1338, 0.4344, 0.5578], ["O", 0.2484, 0.5887, 0.6614], ["O", 0.5064, 0.2156, 0.217], ["Si", 0.2344, 0.925, 0.9973], ["La", 0.1713, 0.7163, 0.8421], ["O", 0.3439, 0.1062, 0.3309], ["O", 0.0336, 0.6039, 0.9816], ["O", 0.5158, 0.3891, 0.0486], ["N", 0.4705, 0.785, 0.9872], ["O", 0.0856, 0.0924, 0.7098], ["Si", 0.979, 0.1652, 0.6409], ["O", 0.2179, 0.5932, 0.3192], ["La", 0.4423, 0.4324, 0.8594], ["O", 0.3138, 0.0451, 0.7456], ["Si", 0.7007, 0.5076, 0.2754], ["N", 0.5286, 0.003, 0.4184], ["O", 0.9416, 0.0292, 0.5868], ["Si", 0.5255, 0.3562, 0.1842], ["O", 0.5708, 0.8163, 0.2702], ["O", 0.876, 0.8808, 0.2608], ["O", 0.0821, 0.2208, 0.1097], ["Si", 0.3532, 0.9491, 0.6487], ["N", 0.0678, 0.3746, 0.9434], ["Si", 0.9921, 0.3058, 0.0504], ["O", 0.4142, 0.1923, 0.5231], ["N", 0.4591, 0.9907, 0.1719], ["Si", 0.1046, 0.0668, 0.8451], ["N", 0.1849, 0.7527, 0.5021], ["Si", 0.5031, 0.2828, 0.5811], ["O", 0.1699, 0.012, 0.0906], ["O", 0.1608, 0.9386, 0.8738], ["O", 0.9886, 0.813, 0.0744], ["O", 0.7398, 0.4037, 0.5618], ["O", 0.6532, 0.6009, 0.1851], ["Si", 0.873, 0.093, 0.9811], ["Si", 0.1557, 0.4838, 0.6866], ["Si", 0.1592, 0.7087, 0.3682], ["Si", 0.9119, 0.3903, 0.2847], ["O", 0.4246, 0.3677, 0.6642], ["La", 0.7026, 0.5027, 0.0055], ["N", 0.7036, 0.9849, 0.5999], ["N", 0.6715, 0.8103, 0.8552], ["Si", 0.3446, 0.1073, 0.8686], ["O", 0.8653, 0.0579, 0.1186], ["O", 0.8293, 0.6404, 0.0177], ["O", 0.2059, 0.3248, 0.3794], ["Si", 0.631, 0.4747, 0.5148], ["Si", 0.812, 0.0499, 0.5408], ["O", 0.3286, 0.6153, 0.8983], ["N", 0.6544, 0.3781, 0.2268], ["Si", 0.5886, 0.9337, 0.5437], ["N", 0.2421, 0.7853, 0.0232], ["N", 0.3043, 0.205, 0.1313]]}, "run_times": ["r²SCAN and HSE06 on the channel's crystal in our DFT code (8 atoms): 26 s on 16 vCPUs (Intel Xeon).", "melt, quench and vibrations of the glass with PET-MAD, 6 runs (114 atoms): 2,198 to 2,307 s each on 4 vCPUs (AMD EPYC).", "r²SCAN relaxation of the glass in our DFT code, 6 runs (114 atoms): 199 to 964 s each on 16 vCPUs (AMD EPYC, Intel Xeon).", "levels of the glass in our DFT code, once with HSE06 and twice with dielectric-dependent PBE0, 6 runs (114 atoms): 216 to 518 s each on 16 vCPUs (AMD EPYC, Intel Xeon).", "melt and quench of the insulator on the channel with PET-MAD, 10 runs (232 atoms): 568 to 1,410 s each on 16 vCPUs (AMD EPYC, Intel Xeon).", "r²SCAN relaxation of the stack in our DFT code, 10 runs (232 atoms): 103 to 299 s each on 16 vCPUs (AMD EPYC, Intel Xeon)."]}